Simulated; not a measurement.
{"material": "amorphous Si₈₂Y₁₂Al₆ oxynitride with 56% N", "family": "silicate glasses and oxynitrides", "design": {"base": "Si", "second": "Al", "second_percent": 6, "third": "Y", "third_percent": 12, "fourth": null, "fourth_percent": 0, "nitrogen": 56}, "nominal_atomic_percent": {"Al": 2.41, "N": 33.53, "O": 26.34, "Si": 32.9, "Y": 4.82}, "method": "One cell of this glass, which learned potentials quenched from the melt and DFT then relaxed. One cell's values scatter about the glass's. Springs kept the hot anions from pairing. So fast a quench leaves more disorder than a real glass has, and the composition may really crystallise or unmix. VASP then calculated the cells in r²SCAN+rVV10 at one k-point, without spin. A cell counts as relaxed if no force is over 0.15 eV/Å. A learned potential proposes how the ions follow a strain or a field, and directions in which it slides are pinned. That can leave one cell's modulus a fifth too high. The moduli are Voigt's averages, an upper bound. Neighbours are counted within 1.32 times the cation's usual distance to its three nearest anions, and their means are over the cations. The mean bond length averages each kind of bond's median. The formation energy is from the elements' crystals and molecules, whose runs had their own cutoff and k-meshes, with no correction. The electrons' responses are plain r²SCAN's. The spectrum is of independent electrons on a finer mesh, with the empty bands raised by HSE06's shift. Tauc's line is fitted where α is 30,000 to 200,000 per cm, and no gap is given where it ends well below the cells' lowest transitions. The index is at 633 nm, from ε∞ in a finite field, with that spectrum's dispersion.", "check_against_measurements": {"summary": "Against measurements on dense films and bulk glasses of oxides and oxynitrides, this method's mean error, and its root-mean-square error in a change, were: density 1% low and 5% (45 cases); Young's modulus 18% low and 21% (29 cases); index 1% high and 3% (34 cases); dielectric constant κ 3% low and 37% (76 cases); Tauc gap 13% low and 23% (31 cases, and 1 with no value). Over amorphous materials of all sorts, they were 1% high and 2% for 50 bond lengths, and 1% high and 13% for 53 coordination numbers. No formation energy or thermal conductivity was compared.", "properties": {"density": {"bar": "met", "least_change_taken_as_resolved": "12%"}, "Young's modulus": {"bar": "missed, with an error in a change of 21% (23% among films), against a bar of 11% and 64% for predicting no change", "least_change_taken_as_resolved": "26%"}, "refractive index": {"bar": "missed, with an error in a change of 4.1% among films, against a bar of 3.5% and 19% for predicting no change", "least_change_taken_as_resolved": "7%"}, "dielectric constant κ": {"bar": "missed, with an error in a change of 37% (45% among films), against a bar of 15% and 90% for predicting no change", "least_change_taken_as_resolved": "45%"}, "Tauc gap": {"bar": "missed, with an error in a change of 23%, against a bar of 9% and 39% for predicting no change", "least_change_taken_as_resolved": "26%"}, "mean bond length": {"bar": "missed, with an error in a change of 2.7% among films, against a bar of 2% and 22% for predicting no change", "least_change_taken_as_resolved": "4%"}, "mean coordination number": {"bar": "missed, with an error in a change of 13% (15% among films), against a bar of 10% and 69% for predicting no change", "least_change_taken_as_resolved": "17%"}}}, "atoms_in_the_cell": {"Al": 3, "N": 33, "O": 25, "Si": 32, "Y": 4}, "density_g_per_cm3": 3.196, "youngs_modulus_gpa": 142.735, "mean_coordination": 4.256, "mean_bond_length_angstrom": 1.824, "formation_energy_ev_per_atom": -1.882, "static_dielectric_constant": 10.146, "refractive_index": 1.893, "tauc_gap_ev": 4.473, "bulk_modulus_gpa": 94.493, "shear_modulus_gpa": 57.174, "electronic_dielectric_constant": 3.493, "hse06_gap_between_levels_at_gamma_ev": 4.329, "failures": [], "structure_from_the_learned_potential": {"cubic_cell_side_angstrom": 10.506, "positions_angstrom": {"Al": [[10.456, 9.648, 4.079], [6.761, 8.389, 2.861], [3.486, 1.05, 9.856]], "N": [[8.817, 2.787, 2.047], [5.001, 2.629, 4.386], [9.009, 5.332, 3.554], [9.9, 9.619, 5.856], [3.226, 4.037, 3.033], [8.479, 7.183, 5.032], [0.729, 4.412, 2.153], [7.025, 0.708, 1.442], [9.296, 0.77, 0.051], [5.63, 0.731, 6.346], [1.819, 0.738, 0.228], [5.753, 6.653, 0.534], [10.462, 7.95, 3.25], [4.142, 1.586, 1.826], [3.376, 1.894, 6.6], [10.47, 6.889, 8.563], [6.213, 6.82, 3.496], [2.946, 2.777, 9.037], [7.695, 7.002, 9.569], [8.351, 8.547, 7.535], [6.199, 3.593, 2.543], [8.239, 5.068, 1.079], [6.737, 4.763, 5.206], [1.387, 4.443, 7.389], [0.118, 8.831, 0.416], [3.479, 10.357, 8.255], [7.162, 3.655, 7.744], [8.096, 8.01, 1.637], [0.267, 9.806, 8.588], [5.454, 1.574, 8.957], [5.686, 6.221, 7.694], [9.546, 10.312, 2.61], [7.683, 1.995, 4.882]], "O": [[3.762, 5.469, 5.918], [2.662, 9.876, 2.28], [1.61, 9.869, 4.605], [2.355, 8.23, 9.53], [1.159, 5.389, 10.249], [4.662, 10.281, 0.222], [5.247, 4.218, 9.505], [8.236, 0.613, 7.378], [3.498, 8.013, 3.846], [3.406, 7.784, 7.181], [0.51, 6.012, 5.256], [0.87, 1.808, 7.376], [1.602, 1.827, 2.841], [3.246, 4.368, 0.573], [4.985, 8.244, 9.2], [3.34, 5.609, 8.674], [3.9, 0.135, 4.487], [5.398, 9.416, 2.444], [7.345, 9.694, 5.152], [9.573, 3.862, 6.244], [7.225, 2.856, 10.345], [2.604, 6.55, 1.748], [9.726, 4.269, 8.905], [1.163, 3.475, 4.789], [8.298, 5.759, 7.306]], "Si": [[3.631, 4.228, 9.542], [6.64, 3.143, 4.323], [7.425, 3.547, 1.326], [4.596, 1.029, 7.618], [8.425, 8.641, 5.788], [3.979, 6.212, 7.278], [8.799, 4.095, 7.616], [9.925, 6.651, 4.183], [9.489, 4.402, 2.186], [9.42, 9.931, 7.476], [7.278, 0.757, 5.862], [6.697, 5.118, 6.873], [8.759, 7.081, 8.286], [2.984, 9.489, 3.841], [0.274, 0.039, 10.312], [1.966, 5.185, 1.184], [0.542, 4.497, 5.873], [3.588, 8.702, 8.507], [4.55, 3.013, 2.775], [0.576, 5.222, 8.772], [7.5, 6.607, 0.776], [0.667, 8.237, 9.431], [4.429, 1.417, 5.305], [2.12, 2.808, 7.567], [1.683, 3.434, 3.24], [9.672, 8.684, 1.882], [2.456, 0.94, 1.788], [7.486, 5.996, 4.206], [8.738, 1.059, 1.692], [6.253, 3.059, 9.077], [5.991, 6.894, 9.343], [5.408, 0.349, 1.598]], "Y": [[3.972, 8.071, 1.098], [4.134, 5.966, 3.876], [1.687, 0.036, 6.7], [7.262, 0.212, 9.79]]}}, "structure_relaxed_by_dft": {"cubic_cell_side_angstrom": 10.452, "positions_angstrom": {"Al": [[10.386, 9.63, 4.036], [6.744, 8.48, 3.021], [3.459, 1.063, 9.842]], "N": [[8.745, 2.789, 1.979], [4.851, 2.73, 4.322], [8.973, 5.305, 3.542], [9.806, 9.623, 5.8], [3.082, 4.05, 2.852], [8.461, 7.123, 5.033], [0.702, 4.358, 2.17], [6.942, 0.707, 1.4], [9.153, 0.705, 10.432], [5.56, 0.757, 6.254], [1.754, 0.74, 0.228], [5.685, 6.64, 0.481], [10.389, 7.926, 3.23], [4.057, 1.584, 1.77], [3.337, 1.915, 6.599], [0.007, 6.804, 8.606], [6.192, 6.826, 3.469], [2.918, 2.774, 9.056], [7.679, 7.028, 9.548], [8.328, 8.488, 7.498], [6.117, 3.599, 2.482], [8.177, 5.104, 1.095], [6.707, 4.73, 5.155], [1.406, 4.414, 7.405], [0.119, 8.773, 0.424], [3.441, 10.316, 8.226], [7.186, 3.569, 7.647], [7.982, 8.066, 1.657], [0.268, 9.729, 8.536], [5.461, 1.492, 8.907], [5.703, 6.206, 7.603], [9.497, 10.297, 2.564], [7.555, 1.94, 4.718]], "O": [[3.724, 5.429, 5.869], [2.619, 9.793, 2.271], [1.584, 9.766, 4.608], [2.408, 8.181, 9.524], [1.316, 5.222, 10.279], [4.62, 10.185, 0.238], [5.25, 4.166, 9.233], [8.122, 0.592, 7.285], [3.531, 7.989, 3.91], [3.406, 7.766, 7.133], [0.559, 5.982, 5.229], [0.833, 1.774, 7.405], [1.561, 1.76, 2.896], [3.51, 4.422, 0.571], [5.094, 8.3, 9.034], [3.357, 5.63, 8.617], [3.811, 0.23, 4.419], [5.329, 9.422, 2.524], [7.262, 9.578, 5.028], [9.569, 3.836, 6.215], [7.174, 2.894, 10.278], [2.657, 6.479, 1.848], [9.708, 4.198, 8.924], [1.228, 3.43, 4.837], [8.299, 5.704, 7.313]], "Si": [[3.659, 4.232, 9.455], [6.537, 3.155, 4.252], [7.364, 3.583, 1.28], [4.564, 1.016, 7.571], [8.38, 8.588, 5.754], [3.988, 6.198, 7.21], [8.812, 4.032, 7.606], [9.9, 6.61, 4.166], [9.423, 4.389, 2.163], [9.355, 9.899, 7.435], [7.193, 0.743, 5.762], [6.705, 5.06, 6.826], [8.757, 7.03, 8.277], [2.967, 9.444, 3.839], [0.225, 0.031, 10.242], [2.157, 5.006, 1.348], [0.593, 4.485, 5.889], [3.611, 8.675, 8.465], [4.464, 3.038, 2.666], [0.632, 5.143, 8.841], [7.415, 6.641, 0.809], [0.708, 8.174, 9.415], [4.346, 1.491, 5.261], [2.089, 2.784, 7.589], [1.59, 3.369, 3.259], [9.594, 8.66, 1.869], [2.381, 0.908, 1.781], [7.453, 5.978, 4.175], [8.647, 1.065, 1.629], [6.269, 2.977, 8.968], [5.986, 6.883, 9.255], [5.34, 0.356, 1.61]], "Y": [[3.948, 8.014, 1.144], [4.132, 5.943, 3.847], [1.668, 0.026, 6.677], [7.106, 10.401, 9.748]]}}, "run_times": ["melt and quench on the learned potential PET-MAD-S 1.6 (with VASP's single points, to correct its pressure), 6 runs (97 to 102 atoms): 5,189 to 6,749 s each on 4 vCPUs (AMD EPYC, Intel Xeon).", "r²SCAN+rVV10 relaxation in VASP, 6 runs (97 to 102 atoms): 162 to 1,116 s each on 16 vCPUs (AMD EPYC, Intel Xeon).", "r²SCAN response to a field in VASP, 4 runs (97 to 102 atoms): 624 to 1,045 s each on 16 vCPUs (AMD EPYC, Intel Xeon).", "r²SCAN+rVV10 force constants in VASP, 4 runs (97 to 102 atoms): 318 to 541 s each on 16 vCPUs (AMD EPYC, Intel Xeon).", "r²SCAN+rVV10 elastic constants in VASP, 6 runs (97 to 102 atoms): 476 to 711 s each on 16 vCPUs (AMD EPYC, Intel Xeon).", "HSE06 levels in VASP, 4 runs (97 to 102 atoms): 107 to 220 s each on 16 vCPUs (AMD EPYC, Intel Xeon).", "r²SCAN optical spectrum in VASP, 4 runs (97 to 102 atoms): 606 to 818 s each on 16 vCPUs (AMD EPYC)."]}